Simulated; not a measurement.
{"formula": "Ba6RhCuAu2", "space_group": "R3", "property": "Bader charges", "method": {"name": "r²SCAN, with Bader's analysis of the density", "program": "our DFT code", "known_error": "In our tests on over 100 crystals, our DFT code's and VASP's mean charges of an element differed by 0.01 e in the median, and by about 0.3 e at most, in perchlorates, where our DFT code's match a calculation with all the electrons."}, "notes": ["A Bader charge is not an oxidation state: in a salt it's usually smaller, and in an alloy it also counts how the atoms share the space.", "Our own script averages the atoms' charges, and gives any maximum of the density on a bond between two like atoms of a non-metal or metalloid to those atoms.", "Electrons between the atoms, as in an electride, count as an atom's unless the density has a maximum there.", "The values leave out spin–orbit coupling."], "values": {"mean_charges_e": {"Ba": 1.0, "Rh": -1.86, "Cu": -1.25, "Au": -1.46}, "mean_basin_volumes_Å3": {"Ba": 38.8, "Rh": 44.1, "Cu": 44.1, "Au": 48.0}}, "structure": {"cell": {"a": 8.011, "c": 22.518}, "sites": [["Ba", "9b", 0.009, 0.6954, 0], ["Ba", "9b", 0.0237, 0.3447, 0.5067], ["Rh", "3a", 0, 0, 0.9165], ["Cu", "3a", 0, 0, 0.419], ["Au", "3a", 0, 0, 0.0964], ["Au", "3a", 0, 0, 0.5912]], "relaxed_in": "r²SCAN", "starting_structure": "a calculated one from the Alexandria database"}, "ground_state": {"method": "r²SCAN", "program": "our DFT code", "energy_above_hull_meV_per_atom": 69, "magnetic_order": "none"}, "run_times": {"this_property": ["Our DFT code, r²SCAN single point with Bader charges (10 atoms, 6×6×6 k-mesh): 23 s on 16 vCPUs (AMD EPYC)."]}}